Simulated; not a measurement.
{"formula": "Cs5OsO6", "space_group": "C2/m", "property": "Mössbauer parameters", "of": {"nucleus": "189Os"}, "method": {"name": "r²SCAN", "program": "dft", "known_error": "These runs use the DFT code's usual PAW data, as the ground state did."}, "notes": ["The parameters are for atoms at rest. Velocities are for the γ ray of 36.2 keV. The coupling is eQVzz, for the ground level's tabulated quadrupole moment Q of +860 mb (Stone, IAEA, INDC(NDS)-0833, 2021).", "The hyperfine field rests on the calculated magnetic order, leaves out its orbital and dipolar parts, which can be as large, and isn't given as a value. It has hardly been tested at this nucleus, and may be several times off.", "The isomer shift is against a source of ¹⁸⁹Ir, from the density at the nucleus by a straight line that is fitted to the measured shifts of 5 sites. So few sites, none of them in an alloy, make the known error itself unsure, and three of them are complex ions, which we calculated in salts of our own choice. We haven't compared this nucleus's calculated couplings with measured ones.", "Spin–orbit coupling is left out, which can move the gradients at and beside Os. In our tests it moved some heavy elements' by next to nothing, and Bi's in Bi₂Se₃ by over half.", "The gradients are those of the magnetic state, whose order, uneven filling of the orbitals or slight distortion can give a site a gradient or an asymmetry that the structure's symmetry forbids.", "The gradient at Os depends on how its open d shell is filled, which spin–orbit coupling, left out here, can change. In our tests on four salts of Fe with nearly degenerate d orbitals, the splittings were mostly 1.6 to 3 times too large.", "The remaining notes are on the crystal's structure and ground state.", "The ground state's two gaps alone don't show whether spin–orbit coupling has inverted the bands.", "The magnetic orders were compared without spin–orbit coupling, which is strong on Os, and can change which is lowest.", "r²SCAN can choose the wrong magnetic order, or give one to a crystal that really has none."], "caution": "The crystal's structure or ground state is in some doubt; see the notes after the results.", "structure": {"cell": {"a": 6.956, "b": 12.065, "c": 6.699, "beta": 110.47}, "sites": [["Cs", "2a", 0, 0, 0], ["Cs", "4g", 0, 0.3374, 0], ["Cs", "4h", 0, 0.1676, 0.5], ["Os", "2d", 0, 0.5, 0.5], ["O", "4i", 0.3351, 0, 0.6805], ["O", "8j", 0.1701, 0.3885, 0.6734]], "relaxed_in": "r²SCAN", "starting_structure": "a calculated one, made by putting other elements into a structure from the Materials Project or the Crystallography Open Database and relaxing it with the learned potential PET-OMat"}, "values": {"sites": {"Os": {"isomer_shift_mm_per_s": -1.6, "quadrupole_coupling_mm_per_s": 20.91, "Vzz_1e21_V_per_m2": 29.4, "asymmetry": 0.51, "Vzz_axis": "along b", "contact_hyperfine_field_T": null}}}, "ground_state": {"method": "r²SCAN", "program": "dft", "energy_above_hull_meV_per_atom": 2, "magnetic_order": "antiferromagnetic"}, "notes_on_the_results": {"notes": ["At Os the calculation gives a contact hyperfine field of size 33.5 T.", "By Löwdin's projections in the DFT code, Os's d orbitals hold 5.48 electrons, and dxy + dx²−y² − (dxz + dyz)/2 − dz² is +0.37, with z along the axis of Vzz. These counts move charge from anions to cations, so they compare only between sites with like neighbours, and to about 0.03 electron. A positive imbalance makes Vzz more positive, but uneven p orbitals, which aren't counted, often outweigh it.", "The remaining notes are on the crystal's structure and ground state.", "Without a U, the gap in r²SCAN of a compound with moments on an open d shell can be several times too narrow."]}, "run_times": {"this_property": ["r²SCAN single point with electric field gradients (24 atoms, 168 k-points, spin-polarised): 1.9 min on 16 vCPUs (Intel Xeon).", "r²SCAN single point (24 atoms, 168 k-points, spin-polarised): 2.6 min on 16 vCPUs (Intel Xeon).", "Together these used 72 vCPU-minutes."]}}